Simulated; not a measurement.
{"series": "The cleavage of MnP-type PdGe", "what_changes": "the plane", "about": "These values are gathered from the members' own records, and the series may have further members that aren't given here. A pair of members is compared in the methods that have both. The methods disagree on it if two put it in opposite orders, each by more than any stated margin, and it's otherwise too close to tell if one is within that margin. Signs are counted likewise. A percentage is null where the mean size is within the margin. Agreement between methods doesn't show that they're right.", "quantities": [{"quantity": "the lowest relaxed work of separation, in J/m²", "methods_and_checks": ["The work of separation is the energy to part the crystal at a cut, per unit area, and so is the sum of the two new faces' energies. The rigid one moves the two sides apart with no atom relaxed, and the traction is its slope with the opening. r²SCAN relaxed a member in VASP 6.6.1 (a patched build), and any other functional is a single point on its structures, strained to its own lattice but for HSE06 and r²SCAN+rVV10. The main method missed its check against published measurements, most of them taken from abstracts or at second hand: Griffith's toughness was off by 64% (1.3 MPa√m) at the median of 12 measured planes of metallic crystals, and too low in 9, as plastic flow adds to the real one, and the order was right in 60% of the pairs whose measurements differ by over 30%. The plane of lowest toughness was one that is seen to cleave most readily in 36 of 47 crystals."], "members": [{"member": "(0 0 1)", "note": "Atoms over 2 Å below the wider slab's faces moved by up to 0.9 Å, which in a metastable crystal may begin another phase. Part of the gain would then be the crystal's, and grow with the slab's thickness.", "r2SCAN": 2.32, "PBEsol": 2.61, "RPBE": 1.68, "r2SCAN+rVV10": 2.89}, {"member": "(1 0 0)", "r2SCAN": 2.66, "PBEsol": 2.92, "RPBE": 1.953, "r2SCAN+rVV10": 3.2}, {"member": "(1 0 1)", "r2SCAN": 2.18, "PBEsol": 2.37, "RPBE": 1.501, "r2SCAN+rVV10": 2.7}], "agreement": {"margin": 0.03, "all methods": {"on_each_member's_sign": {"agree": 3, "disagree": 0}, "on_each_pair's_order": {"agree": 3, "disagree": 0}}, "PBEsol against r2SCAN": {"on_each_member's_sign": {"agree": 3, "disagree": 0}, "on_each_pair's_order": {"agree": 3, "disagree": 0}, "mean_difference": 0.247, "mean_absolute_difference_as_percent_of_the_mean_size": 10.3, "mean_absolute_difference_in_changes_between_members_as_percent_of_their_mean_size": 20.8}, "RPBE against r2SCAN": {"on_each_member's_sign": {"agree": 3, "disagree": 0}, "on_each_pair's_order": {"agree": 3, "disagree": 0}, "mean_difference": -0.675, "mean_absolute_difference_as_percent_of_the_mean_size": 28.3, "mean_absolute_difference_in_changes_between_members_as_percent_of_their_mean_size": 14.0}, "r2SCAN+rVV10 against r2SCAN": {"on_each_member's_sign": {"agree": 3, "disagree": 0}, "on_each_pair's_order": {"agree": 3, "disagree": 0}, "mean_difference": 0.543, "mean_absolute_difference_as_percent_of_the_mean_size": 22.8, "mean_absolute_difference_in_changes_between_members_as_percent_of_their_mean_size": 10.4}}}, {"quantity": "the rigid work of separation, in J/m²", "methods_and_checks": ["The work of separation is the energy to part the crystal at a cut, per unit area, and so is the sum of the two new faces' energies. The rigid one moves the two sides apart with no atom relaxed, and the traction is its slope with the opening. r²SCAN relaxed a member in VASP 6.6.1 (a patched build), and any other functional is a single point on its structures, strained to its own lattice but for HSE06 and r²SCAN+rVV10. The main method missed its check against published measurements, most of them taken from abstracts or at second hand: Griffith's toughness was off by 64% (1.3 MPa√m) at the median of 12 measured planes of metallic crystals, and too low in 9, as plastic flow adds to the real one, and the order was right in 60% of the pairs whose measurements differ by over 30%. The plane of lowest toughness was one that is seen to cleave most readily in 36 of 47 crystals."], "members": [{"member": "(0 0 1)", "note": "Atoms over 2 Å below the wider slab's faces moved by up to 0.9 Å, which in a metastable crystal may begin another phase. Part of the gain would then be the crystal's, and grow with the slab's thickness.", "r2SCAN": 2.88, "PBEsol": 3.06, "RPBE": 2.12, "r2SCAN+rVV10": 3.44}, {"member": "(1 0 0)", "r2SCAN": 3.25, "PBEsol": 3.52, "RPBE": 2.4, "r2SCAN+rVV10": 3.82}, {"member": "(1 0 1)", "r2SCAN": 2.56, "PBEsol": 2.75, "RPBE": 1.851, "r2SCAN+rVV10": 3.1}], "agreement": {"margin": 0.03, "all methods": {"on_each_member's_sign": {"agree": 3, "disagree": 0}, "on_each_pair's_order": {"agree": 3, "disagree": 0}}, "PBEsol against r2SCAN": {"on_each_member's_sign": {"agree": 3, "disagree": 0}, "on_each_pair's_order": {"agree": 3, "disagree": 0}, "mean_difference": 0.213, "mean_absolute_difference_as_percent_of_the_mean_size": 7.4, "mean_absolute_difference_in_changes_between_members_as_percent_of_their_mean_size": 13.0}, "RPBE against r2SCAN": {"on_each_member's_sign": {"agree": 3, "disagree": 0}, "on_each_pair's_order": {"agree": 3, "disagree": 0}, "mean_difference": -0.773, "mean_absolute_difference_as_percent_of_the_mean_size": 26.7, "mean_absolute_difference_in_changes_between_members_as_percent_of_their_mean_size": 20.4}, "r2SCAN+rVV10 against r2SCAN": {"on_each_member's_sign": {"agree": 3, "disagree": 0}, "on_each_pair's_order": {"agree": 3, "disagree": 0}, "mean_difference": 0.557, "mean_absolute_difference_as_percent_of_the_mean_size": 19.2, "mean_absolute_difference_in_changes_between_members_as_percent_of_their_mean_size": 4.3}}}, {"quantity": "the peak of the rigid traction, in GPa", "methods_and_checks": ["The work of separation is the energy to part the crystal at a cut, per unit area, and so is the sum of the two new faces' energies. The rigid one moves the two sides apart with no atom relaxed, and the traction is its slope with the opening. r²SCAN relaxed a member in VASP 6.6.1 (a patched build), and any other functional is a single point on its structures, strained to its own lattice but for HSE06 and r²SCAN+rVV10. The main method missed its check against published measurements, most of them taken from abstracts or at second hand: Griffith's toughness was off by 64% (1.3 MPa√m) at the median of 12 measured planes of metallic crystals, and too low in 9, as plastic flow adds to the real one, and the order was right in 60% of the pairs whose measurements differ by over 30%. The plane of lowest toughness was one that is seen to cleave most readily in 36 of 47 crystals."], "members": [{"member": "(0 0 1)", "note": "Atoms over 2 Å below the wider slab's faces moved by up to 0.9 Å, which in a metastable crystal may begin another phase. Part of the gain would then be the crystal's, and grow with the slab's thickness.", "r2SCAN": 18.7, "PBEsol": 20.1, "RPBE": 15.0, "r2SCAN+rVV10": 20.3}, {"member": "(1 0 0)", "r2SCAN": 20.6, "PBEsol": 22.3, "RPBE": 16.6, "r2SCAN+rVV10": 22.2}, {"member": "(1 0 1)", "r2SCAN": 18.5, "PBEsol": 20.0, "RPBE": 14.7, "r2SCAN+rVV10": 20.1}], "agreement": {"margin": 0.3, "all methods": {"on_each_member's_sign": {"agree": 3, "disagree": 0}, "on_each_pair's_order": {"agree": 2, "disagree": 0, "too_close_to_tell": 1}}, "PBEsol against r2SCAN": {"on_each_member's_sign": {"agree": 3, "disagree": 0}, "on_each_pair's_order": {"agree": 2, "disagree": 0, "too_close_to_tell": 1}, "mean_difference": 1.53, "mean_absolute_difference_as_percent_of_the_mean_size": 8.0, "mean_absolute_difference_in_changes_between_members_as_percent_of_their_mean_size": 14.3}, "RPBE against r2SCAN": {"on_each_member's_sign": {"agree": 3, "disagree": 0}, "on_each_pair's_order": {"agree": 2, "disagree": 0, "too_close_to_tell": 1}, "mean_difference": -3.83, "mean_absolute_difference_as_percent_of_the_mean_size": 19.9, "mean_absolute_difference_in_changes_between_members_as_percent_of_their_mean_size": 14.3}, "r2SCAN+rVV10 against r2SCAN": {"on_each_member's_sign": {"agree": 3, "disagree": 0}, "on_each_pair's_order": {"agree": 2, "disagree": 0, "too_close_to_tell": 1}, "mean_difference": 1.6, "mean_absolute_difference_as_percent_of_the_mean_size": 8.3, "mean_absolute_difference_in_changes_between_members_as_percent_of_their_mean_size": 0.0}}}, {"quantity": "Griffith's toughness at its least, in MPa√m", "methods_and_checks": ["The work of separation is the energy to part the crystal at a cut, per unit area, and so is the sum of the two new faces' energies. The rigid one moves the two sides apart with no atom relaxed, and the traction is its slope with the opening. r²SCAN relaxed a member in VASP 6.6.1 (a patched build), and any other functional is a single point on its structures, strained to its own lattice but for HSE06 and r²SCAN+rVV10. The main method missed its check against published measurements, most of them taken from abstracts or at second hand: Griffith's toughness was off by 64% (1.3 MPa√m) at the median of 12 measured planes of metallic crystals, and too low in 9, as plastic flow adds to the real one, and the order was right in 60% of the pairs whose measurements differ by over 30%. The plane of lowest toughness was one that is seen to cleave most readily in 36 of 47 crystals."], "members": [{"member": "(0 0 1)", "note": "Atoms over 2 Å below the wider slab's faces moved by up to 0.9 Å, which in a metastable crystal may begin another phase. Part of the gain would then be the crystal's, and grow with the slab's thickness.", "r2SCAN": 0.58}, {"member": "(1 0 0)", "r2SCAN": 0.63}, {"member": "(1 0 1)", "r2SCAN": 0.61}]}]}